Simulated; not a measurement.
{"step": "H2* → 2 H*", "covered_by": "N(CH3)2*, 6 in the cell, or 4.4 a nm²", "face": "γ-TiAl(110)", "about": "Part of a network of reactions for the thermal atomic layer deposition of TiAl on itself. The slab was cut from the crystal at rev-vdW-DF2's lattice (a = 2.808, c = 4.064 Å), and is 8.4 Å thick, with its lowest 57% of atoms held and Al outermost. Its indices are those of the usual four-atom cell, whose a is √2 times that one. In rev-vdW-DF2 it had the lowest surface energy, by only 1 to 3%, of 8 endings of 5 low-index faces that aren't polar, each in its smallest cell, at chemical potentials midway between those of the film's equilibria with its two neighbouring solids. In rev-vdW-DF2's tests of this slab with Cl, CO and an adatom, a finer k-mesh than the energies' moved an energy of adsorption by up to 0.02 eV (1.3%), a wider cell (where the site was the same) by 0.02 eV (1.4%), and more held layers by 0.09 eV (6.0%), where the percentages are of those energies' mean size. The film is taken to be this form of the crystal, though it may grow in another, or be amorphous. The clean slab has no moment in rev-vdW-DF2, but r²SCAN+rVV10 has a magnetic state that is 5 meV an atom lower, which isn't used.", "method": "Plane-wave PAW DFT in our DFT code. rev-vdW-DF2 made the structures and vibrations, from starts that learned potentials proposed, and r²SCAN+rVV10, optB88-vdW and RPBE are single points on those structures. optB88-vdW is close kin to rev-vdW-DF2, so their agreement shows little. RPBE has no dispersion, so it binds large fragments too weakly, to the slab and to each other. A star marks what is adsorbed. Energies are electronic, with no zero-point energy unless they say so. PET-MAD ran with D3 dispersion. The slab is Al48Ti36, with its lowest 48 atoms held, in a cell of 1.37 nm² by 27.5 Å, with a dipole correction. Its k-mesh is 2×2 shifted for structures and 3×3 for energies, which are extrapolated from a Gaussian smearing of 0.2 eV. Each energy had a search for lower electronic states. rev-vdW-DF2's also tested for a magnet, and the other methods have spin only where it found one. In a bond or a structure the slab's atoms are marked (s) and the layer's (l), and z is from the slab's highest atom under the layer alone. Atoms count as bonded within 1.22 times the sum of their covalent radii plus 0.1 Å, and hollows of different stacking aren't told apart. Wavenumbers are with the slab held still, so by the reduced mass the stretch of a bond to one of its atoms is too low, by up to about half where that atom is much the lighter. The layer is held still too, so the stretch of a heavy atom's bond to one of its light atoms can be several times too low. The layer's copies are spectators, and whatever the equation names is added to them. Every structure has that same count, which stay whole on the slab but are arranged anew, and its energy is taken against the layer alone, as its own search arranged it, which needn't be the lowest way. What is added can squeeze the spectators into the rest of a small cell, which can cost more than on a wide face at this coverage. Only a metal atom that is added, bare or in a complex, may bond to spectators, and not if one of its ligands is their like. Any other bond to one counts as another species, and so as another step. Whether such a layer would form, or last at a process's temperature, isn't tested here. Each reactant and product is at its lowest found, in a cell of its own with the whole layer. But H2* was sought by landing the free molecule, so a lower form may lie behind a barrier. A path may pass through such a form, and the values still count from the given one.", "the_layer_alone_in_rev-vdW-DF2": {"copies_by_their_bonds": {"N to 2 Al": 4, "N to 1 Al": 2}}, "search": "The learned potential PET-MAD began 18 scans and 40 guesses with the bonds half made, tried tops in 112 further arrangements of the spectators, and refined the lowest. DFT tried 3 of its lowest paths, and a lower one may exist. Moves between sites, of the spectators too, are taken to be faster than the step.", "known_errors": ["Against 15 barriers of small molecules on Ru, Rh, Ir and NiAl, derived from measurements (three are those of functionals that match molecular beams, one of them RPBE), the mean absolute error was 0.41 eV (46% of the mean size) in rev-vdW-DF2, 0.50 (55%) in r²SCAN+rVV10, 0.35 (39%) in optB88-vdW and 0.16 (18%) in RPBE. On average rev-vdW-DF2 put the 7 from the gas 0.56 eV (77%) too low, the 5 splittings on the surface 0.29 eV (31%) too low and the 3 recombinations 0.28 eV (22%) too high. In rev-vdW-DF2, 29 differences between them of over 0.2 eV (0.87 on average) were 58% off, and 86% had the right sign. So rev-vdW-DF2 missed our pass mark (0.2 eV and 25%, with differences under 50% off and 85% right in sign). RPBE met it. Trends between faces are barely tested. No measured case had a halogen, a precursor or a large ligand, or was on Mo or a silicide.", "That check is of clean faces. Among spectators only two values were checked, water's binding among O on Ru and CO's barrier to burning among O on Rh (with 0.44 of a layer, against the measured 0.5), and the mean absolute error was 0.18 eV (20% of the mean size) in rev-vdW-DF2, 0.33 (37%) in r²SCAN+rVV10, 0.18 (21%) in optB88-vdW and 0.27 (30%) in RPBE. These are too few for a pass.", "A lower arrangement may exist. A fragment that is no step's reactant has seldom had such a start.", "Of 161 random states and tops on covered faces, a search twice as long from another seed found one lower by over 0.1 eV for 29 (18%), by 1.12 eV at most, and only a higher one for 25. It found one for 1 of the 2 that had none.", "In 14 random cases with no spin in the narrower cells, VASP's r²SCAN+rVV10 gave the saddles' heights over their two ends within 0.008 eV of this program's on average (1.0% of their mean size), and 0.04 eV at worst."], "outcome": "The top is a saddle that was converged on DFT's forces, with a negative curvature along its mode. DFT relaxations from its two sides gave the structures before and after it. Those could stop at 0.05 eV/Å, so either may be a shelf and no true minimum. The saddle's mode hardly changes the reacting H–H distance, so it's mainly another motion, such as a turn, a slide or an approach to the slab.", "top_above_the_reactants_eV": {"covered": {"rev-vdW-DF2": 0.61, "r²SCAN+rVV10": 0.58, "optB88-vdW": 0.63, "RPBE": 0.77, "range": "0.19 eV, 29% of their mean size (0.05 eV without RPBE)"}, "clean": {"rev-vdW-DF2": 0.55, "r²SCAN+rVV10": 0.55, "optB88-vdW": 0.57, "RPBE": 0.66}}, "top_above_the_free_molecule_eV": {"covered": {"rev-vdW-DF2": 0.53, "r²SCAN+rVV10": 0.51, "optB88-vdW": 0.53, "RPBE": 0.89, "range": "0.38 eV, 62% of their mean size (0.02 eV without RPBE)", "signs": "agree"}, "clean": {"rev-vdW-DF2": 0.5, "r²SCAN+rVV10": 0.51, "optB88-vdW": 0.51, "RPBE": 0.67}}, "top_above_the_products_eV": {"covered": {"rev-vdW-DF2": 2.14, "r²SCAN+rVV10": 2.3, "optB88-vdW": 2.12, "RPBE": 2.09, "range": "0.21 eV, 10% of their mean size (0.18 eV without RPBE)"}, "clean": {"rev-vdW-DF2": 1.64, "r²SCAN+rVV10": 1.78, "optB88-vdW": 1.61, "RPBE": 1.47}}, "reaction_energy_eV": {"covered": {"rev-vdW-DF2": -1.54, "r²SCAN+rVV10": -1.72, "optB88-vdW": -1.49, "RPBE": -1.32, "range": "0.40 eV, 26% of their mean size (0.23 eV without RPBE)", "signs": "agree"}, "clean": {"rev-vdW-DF2": -1.09, "r²SCAN+rVV10": -1.23, "optB88-vdW": -1.04, "RPBE": -0.81}}, "rise_of_the_top_from_the_clean_face_eV": {"rev-vdW-DF2": 0.03, "r²SCAN+rVV10": -0.01, "optB88-vdW": 0.01, "RPBE": 0.22, "range": "0.23 eV, of values near zero (0.04 eV without RPBE)", "signs": "too near zero to tell"}, "rates": {"about": "By transition-state theory, at kT/h over the highest in free energy of the top and the two sides, with no tunnelling, diffusion or count of equivalent paths. Where two fragments meet, a constant is per site, and is to be multiplied by both coverages. The adsorbate's atoms vibrate harmonically on a rigid slab, with imaginary modes and those under 50 cm⁻¹ raised to that, which understates the entropy of what is loosely bound. They leave out the layer's own vibrations and the entropy of its arrangements.", "°C": [200, 300, 400], "forward": {"rev-vdW-DF2_zero_point_change_to_the_top_eV": 0.03, "rev-vdW-DF2_prefactor_over_the_top_at_300_°C_per_s": "6.0e+10", "log10_rate_constant_per_s": {"rev-vdW-DF2": [4.1, 5.2, 6.0], "r²SCAN+rVV10": [4.4, 5.4, 6.2], "optB88-vdW": [3.8, 5.0, 5.8], "RPBE": [2.4, 3.8, 4.8], "range": [2.0, 1.6, 1.4], "range_without_RPBE": [0.6, 0.4, 0.4]}}, "backward": {"rev-vdW-DF2_zero_point_change_to_the_top_eV": -0.02, "rev-vdW-DF2_prefactor_over_the_top_at_300_°C_per_s": "3.5e+13", "log10_rate_constant_per_s": {"rev-vdW-DF2": [-9.2, -5.1, -2.2], "r²SCAN+rVV10": [-10.8, -6.5, -3.4], "optB88-vdW": [-9.0, -4.9, -2.1], "RPBE": [-8.6, -4.6, -1.8], "range": [2.2, 1.9, 1.6], "range_without_RPBE": [1.8, 1.6, 1.3]}}, "from_the_gas": {"about": "Of an ideal gas that is trapped at every collision, and then either leaves or takes this step, on 15 sites a nm². It assumes a free way to where the path begins, which may be a ready hole in the layer, so the real chance may be orders of magnitude lower.", "collisions_per_site_and_s_at_10_Pa": [57000.0, 52000.0, 48000.0], "log10_chance_per_collision_if_the_way_in_is_free": {"rev-vdW-DF2": [-7.4, -6.3, -5.5], "r²SCAN+rVV10": [-7.1, -6.0, -5.3], "optB88-vdW": [-7.3, -6.2, -5.4], "RPBE": [-11.2, -9.4, -8.1], "range": [4.1, 3.4, 2.8], "range_without_RPBE": [0.3, 0.3, 0.2]}}}, "in_rev-vdW-DF2": {"apart": {"H2*": "it lies clear of the slab", "H*": "H to 1 Al and 2 Ti"}, "along_the_path": {"before": {"eV_against_the_top_on_the_structures_mesh": -0.61, "parting_H1–H2_Å": 0.75, "bonded": "it lies clear of the slab"}, "top": {"eV_against_the_top_on_the_structures_mesh": 0.0, "parting_H1–H2_Å": 0.77, "bonded": "no bond to the slab"}, "after": {"eV_against_the_top_on_the_structures_mesh": -0.94, "parting_H1–H2_Å": 2.05, "bonded": "H to 2 Al and 1 Ti (×2)"}}, "at_the_top": {"bonds_to_the_slab_Å": "none, and the nearest contact is 2.66 Å", "own_bonds_Å": {"H1–H2": 0.77}, "bader_charge_e": -0.11, "bader_charges_e": {"H1": -0.06, "H2": -0.05}, "work_function_eV": {"the_layer_alone": 3.45, "with_it": 3.44}, "wavenumbers_cm-1": "380i 292 316 432 476 3779", "to_the_nearest_spectators_Å": ["H1–H(l) 2.24", "H1–H(l) 2.28", "H2–H(l) 3.12"], "structure_Å": "H1 0.00 0.00 1.16; H2 0.77 0.05 1.13; H(l) -0.45 1.64 2.62; H(l) -0.52 -1.63 2.67; H(l) 2.91 -2.07 1.96"}}, "notes": ["On the clean face, the saddle's mode hardly changes the reacting H–H distance, so it's mainly another motion, such as a turn, a slide or an approach to the slab.", "In RPBE the reactant lies above the free molecule at this structure, so barriers and rates from that state mean little there."], "run_times": ["a search for a fragment's layers with the learned potential PET-MAD (192 atoms): 5,707 s on 16 vCPUs (AMD EPYC).", "anneals by molecular dynamics, and relaxations with a learned potential, and not DFT (138 atoms): 104 s on one shared H100.", "relaxations with a learned potential, and not DFT (138 atoms): 2 s on one shared H100.", "rev-vdW-DF2 relaxation of a slab in our DFT code, 5 runs (138 atoms): 102 to 454 s each on 16 vCPUs (AMD EPYC, Intel Xeon).", "rev-vdW-DF2 single point on a slab in our DFT code, with a search for lower electronic states, 3 runs (138 to 140 atoms): 43 to 531 s each on 16 vCPUs (AMD EPYC, Intel Xeon).", "a search for a fragment's poses with the learned potential PET-MAD (86 atoms): 153 s on 16 vCPUs (Intel Xeon).", "a search for a step's saddles with the learned potential PET-MAD, 2 runs (86 to 140 atoms): 1,775 to 3,015 s each on 16 vCPUs (AMD EPYC).", "a search for a fragment's poses among spectators with the learned potential PET-MAD (140 atoms): 615 s on 16 vCPUs (AMD EPYC).", "rev-vdW-DF2 search for a saddle and its ends in our DFT code, with the learned potential PET-MAD choosing the steps (140 atoms): 1,092 s on 16 vCPUs (AMD EPYC).", "r²SCAN+rVV10 single point on a slab in our DFT code, with a search for lower electronic states, 2 runs (138 to 140 atoms): 247 to 307 s each on 16 vCPUs (AMD EPYC).", "optB88-vdW single point on a slab in our DFT code, with a search for lower electronic states, 2 runs (138 to 140 atoms): 78 to 178 s each on 16 vCPUs (AMD EPYC, Intel Xeon).", "RPBE single point on a slab in our DFT code, with a search for lower electronic states, 2 runs (138 to 140 atoms): 55 to 61 s each on 16 vCPUs (AMD EPYC).", "rev-vdW-DF2 force constants of an adsorbate by finite differences in our DFT code (140 atoms): 793 s on 16 vCPUs (Intel Xeon)."]}